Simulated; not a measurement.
{"formula": "CaAg2Bi2", "space_group": "Cmcm", "property": "orbital make-up of the electronic states", "method": {"name": "r²SCAN+rVV10, with Löwdin's projections of the states", "program": "our DFT code", "known_error": "In our tests on 61 crystals, our DFT code and VASP agreed within 0.05 eV on a centre and 1 point on a share nine times in ten, but another choice of orbitals often changes a share by 10 to 60% of itself, and typically moves a centre by 0.1 eV, or by 0.3 for an early metal's d and 0.7 for a metal's p."}, "notes": ["Our DFT code projects the states on free atoms' orbitals, made orthogonal by Löwdin's method, and our own script averages over energy, so counts and shares are approximate.", "A shell's centre is the mean energy of the middle 80% of its filled states, over all its element's atoms, and its marks are the means around their 10% and 90% points. Its count includes its share of the bonds, so a formally empty shell has one too.", "Energies are from the Fermi level, and states are counted down to −12 eV, or −17 for Bi 6s and Bi 6p. A shell may have gaps between its marks, so its centre is a mean and needn't be a level. Weight in a distant band can pull a mark far out, and the centre too.", "Densities of states are of both spins, and are converged to about 5%, except beside narrow peaks and in dips. Those at the Fermi level are averaged over about 0.1 eV, so beside a steep edge they take in its tail.", "The rest of the states lies in shells that aren't named, such as most elements' outer s, or in no orbital, as between the atoms. Most metals' empty p shells aren't projected on, so their neighbours' counts and shares take in part of that weight.", "The empty d shell of Ca is projected on for the shares, and not for the counts.", "The d shell of Ca is wide enough to take in part of the neighbours' states, so its weight at the Fermi level can be too high.", "These states are calculated without spin–orbit coupling, which would split Bi 6p."], "values": {"filled_shells": {"Ag 4d": {"electrons_per_atom": 9.9, "centre_eV": -4.74, "lower_mark_eV": -5.8, "upper_mark_eV": -3.6}, "Bi 6s": {"electrons_per_atom": 1.9, "centre_eV": -10.85, "lower_mark_eV": -12.0, "upper_mark_eV": -6.2}, "Bi 6p": {"electrons_per_atom": 3.8, "centre_eV": -2.39, "lower_mark_eV": -5.2, "upper_mark_eV": -0.5}}, "states_at_the_fermi_level_per_eV_per_atom": 0.45, "mean_states_per_eV_per_atom_in_ranges_from_the_fermi_level": {"−1.5 to 0 eV": 0.48, "−0.3 to 0 eV": 0.44, "0 to 0.3 eV": 0.4, "0 to 1.5 eV": 0.27}, "shares_at_the_fermi_level_percent": {"Bi 6p": 62, "Ca 3d": 15, "Ag 4d": 7, "Bi 6s": 2, "the rest": 15}, "states_at_the_fermi_level_per_eV_per_atom_of_its_element": {"Ca 3d": 0.33, "Ag 4d": 0.075, "Bi 6s": 0.022, "Bi 6p": 0.7}}, "structure": {"cell": {"a": 4.584, "b": 23.693, "c": 4.59}, "sites": [["Ca", "4c", 0, 0.1404, 0.25], ["Ag", "4c", 0, 0.5348, 0.25], ["Ag", "4c", 0, 0.9644, 0.25], ["Bi", "4c", 0, 0.3881, 0.25], ["Bi", "4c", 0, 0.7489, 0.25]], "relaxed_in": "r²SCAN+rVV10", "starting_structure": "a calculated one from the Alexandria database"}, "ground_state": {"method": "r²SCAN+rVV10", "program": "our DFT code", "energy_above_hull_meV_per_atom": 51, "magnetic_order": "none"}, "notes_on_the_results": {"notes": ["Within 1.5 eV of the Fermi level the density of states, per eV and atom and averaged over about 0.1 eV, is highest (0.57) at −1.10 eV. Within 1.5 eV of the Fermi level it is lowest (0.21) at +0.60 eV."]}, "run_times": {"this_property": ["Our DFT code, r²SCAN+rVV10 single point with density of states, 2 runs (10 atoms, 8×8×8 k-mesh, 3,150-point k-mesh for the density of states): 61 to 70 s each on 16 vCPUs (AMD EPYC).", "Of these, the runs added for the analysis of the shells (methods run: r²SCAN+rVV10) used 16 vCPU-minutes.", "Of these, the runs added for the analysis of the Fermi level (methods run: r²SCAN+rVV10) used 19 vCPU-minutes.", "A calculation may also rest on runs that weren't added for it."]}}